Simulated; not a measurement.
{"formula": "MgCd4Te5", "space_group": "I-4m2", "property": "lattice thermal conductivity", "of": {"temperature_K": 300}, "method": {"name": "the phonons' Boltzmann equation with three-phonon, four-phonon and isotope scattering, and wave-like tunnelling between branches, on forces from r²SCAN+rVV10", "program": "The DFT code, phono3py 4.13 and FourPhonon 1.3, with our own scripts for the force constants", "known_error": "In our test of r²SCAN near 300 K on 44 crystals that are bonded in three dimensions, it lay typically 13% above single crystals' measured values and 50% above polycrystals', and one in ten was off by a factor of 2."}, "notes": ["Mg and Cd are ordered here on sites with like surroundings, over which a real sample may mix them at random. The conductivity is the ordered model's. Scattering by disorder is left out, so the disordered alloy's may be several times lower, above all where it mixes unlike masses.", "The conductivity is a mean over directions, for the perfect lattice as it is at 0 K, whether or not that survives to this temperature.", "The force constants were fitted to the forces in 128 randomly displaced supercells, with Born charges found by perturbation theory with r²SCAN.", "The strongest bonds set the cubic forces' share, which says little of a loosely held atom.", "The carriers' medians are weighted by the heat that each mode carries, and that of the free path needn't be the product of the other two. These medians follow whichever modes still carry the heat, so more scattering can raise them.", "Branches are counted from the lowest at each wavevector.", "The phonons' mesh has 1,014 wavevectors, and a listed mode's share of the heat is that of all its equivalent wavevectors together. The modes nearest Γ also stand for the longer waves that the mesh misses, so their shares, and those of the lowest frequencies, depend on the mesh. The four-phonon rates are sampled at random, so the lifetime and share of a mode that is scattered mostly that way can be far off.", "Tunnelling between branches is in the conductivity, and is left out of the shares of the heat and of the medians.", "The grains' walls are taken to scatter every phonon. The values by axis within one grain have the bulk crystal's tunnelling.", "An element's sites are numbered in the order in which the structure lists them.", "Wavevectors q are in the reciprocal axes of the conventional cell.", "The values leave out spin–orbit coupling.", "The remaining notes are on the crystal's structure and ground state.", "The gap in r²SCAN+rVV10 is typically 20 to 30% too narrow, by our tests.", "With spin–orbit coupling a gap in r²SCAN+rVV10 is usually too narrow, so it needn't be nearer the real one than the gap without."], "caution": "Some of these results are doubtful; see the notes after them.", "structure": {"cell": {"a": 4.602, "c": 32.477}, "sites": [["Mg", "2a", 0, 0, 0], ["Cd", "4e", 0, 0, 0.1997], ["Cd", "4e", 0, 0, 0.4009], ["Te", "2c", 0, 0.5, 0.25], ["Te", "4f", 0, 0.5, 0.0484], ["Te", "4f", 0, 0.5, 0.6494]], "relaxed_in": "r²SCAN+rVV10", "starting_structure": "a calculated one, made by putting other elements into a structure from the Materials Project or the Crystallography Open Database and relaxing it with the learned potential PET-OMat"}, "values": {"conductivity_W_per_m_K": 3.5, "conductivity_by_axis_W_per_m_K": {"a": 3.7, "b": 3.7, "c": 3.0}, "isotopically_pure_conductivity_W_per_m_K": 3.5, "conductivity_in_100_nm_grains_W_per_m_K": 1.8, "conductivity_by_axis_within_one_100_nm_grain_W_per_m_K": {"a": 2.0, "b": 2.0, "c": 1.3}, "frequency_below_which_heat_is_carried_in_100_nm_grains_cm-1": {"50%": 32, "90%": 87}, "percent_of_heat_by_the_lowest_three_branches_in_100_nm_grains": 42, "lattice_thermal_diffusivity_mm2_per_s": 3.0, "isochoric_heat_capacity_MJ_per_m3_K": 1.17, "heat_carriers": {"median_free_path_nm": 130, "median_speed_km_per_s": 1.5, "median_lifetime_ps": 82, "percent_of_heat_capacity_that_carries_half_the_heat": 0.79}, "frequency_below_which_heat_is_carried_cm-1": {"50%": 23, "90%": 61}, "percent_of_heat_by_frequency_cm-1": {"0 to 10": 11, "10 to 20": 26, "20 to 30": 31, "30 to 40": 12, "40 to 50": 5, "50 to 60": 4, "60 to 70": 2, "70 to 80": 2, "80 to 90": 2, "over 90": 5}, "percent_of_heat_by_branch": {"1": 21, "2": 22, "3": 21, "4": 8, "5": 4, "6": 2, "7 to 30": 22}, "modes_that_carry_the_most_heat": [{"branch": 3, "at": "q = (1/13, 0, 1/3)", "equivalent_wavevectors": 8, "frequency_cm-1": 24, "speed_km_per_s": 3.3, "lifetime_ps": 94, "percent_of_heat": 4.9}, {"branch": 3, "at": "q = (1/13, 0, 0)", "equivalent_wavevectors": 4, "frequency_cm-1": 19, "speed_km_per_s": 3.3, "lifetime_ps": 120, "percent_of_heat": 3.8}, {"branch": 2, "at": "q = (1/13, 0, 1/3)", "equivalent_wavevectors": 8, "frequency_cm-1": 9, "speed_km_per_s": 1.6, "lifetime_ps": 280, "percent_of_heat": 3.3}, {"branch": 2, "at": "q = (1/13, 0, 0)", "equivalent_wavevectors": 4, "frequency_cm-1": 11, "speed_km_per_s": 1.9, "lifetime_ps": 220, "percent_of_heat": 2.5}, {"branch": 1, "at": "q = (1/13, 0, 1/3)", "equivalent_wavevectors": 8, "frequency_cm-1": 9, "speed_km_per_s": 1.4, "lifetime_ps": 250, "percent_of_heat": 2.4}, {"branch": 3, "at": "q = (0, 0, 1/3)", "equivalent_wavevectors": 2, "frequency_cm-1": 11, "speed_km_per_s": 3.1, "lifetime_ps": 310, "percent_of_heat": 2.2}, {"branch": 1, "at": "q = (0, 0, 1/3)", "equivalent_wavevectors": 2, "frequency_cm-1": 6, "speed_km_per_s": 1.8, "lifetime_ps": 850, "percent_of_heat": 2.1}, {"branch": 2, "at": "q = (0, 0, 1/3)", "equivalent_wavevectors": 2, "frequency_cm-1": 6, "speed_km_per_s": 1.8, "lifetime_ps": 850, "percent_of_heat": 2.1}], "heat_capacity_weighted_anharmonic_linewidth_percent_of_frequency": 2.1, "cubic_forces_at_classical_thermal_displacements_percent_of_harmonic": 24, "four_phonon_percent_of_heat_carrying_phonons_scattering": 32, "tunnelling_percent_of_conductivity": 3}, "ground_state": {"method": "r²SCAN+rVV10", "program": "dft", "energy_above_hull_meV_per_atom": 1, "magnetic_order": "none"}, "notes_on_the_results": {"notes": ["The conductivity would be 60% higher without four-phonon scattering, and 1% lower in the relaxation-time approximation.", "Our own correction for the longest sound waves, which phono3py's mesh samples poorly, gives 11% of the conductivity.", "Tunnelling isn't calculated again for the mean values without four-phonon scattering, with one isotope of each element and in grains, but is held at 0.09 W/(m K).", "By the fitted force constants, the lowest optical mode at Γ is 29 cm⁻¹, moving the atoms mostly perpendicular to c, with 53% of its kinetic energy on Cd (36% on Cd2 and 17% on Cd1) and 47% on Te (29% on Te3 and 13% on Te2); and the lowest mode of the waves that double the cell, at the zone-boundary point q = (0, 0, 1), is 17 cm⁻¹, moving the atoms mostly perpendicular to c, with 51% of its kinetic energy on Te (27% on Te3 and 20% on Te1) and 49% on Cd (35% on Cd1 and 14% on Cd2). Under 40 cm⁻¹ the fit can be off by tens of cm⁻¹, and can hide a weak instability.", "The fitted force constants give no imaginary phonon.", "Its harmonic spectrum, by frozen waves, leaves it unsettled whether any mode is imaginary."]}, "run_times": {"this_property": ["Drawing of randomly displaced supercells: 1 s on 4 vCPUs (AMD EPYC).", "r²SCAN+rVV10 single point, 132 runs: from 8 s (40 atoms, 4 k-points) to 63 s (50 atoms, 18 k-points) on 16 vCPUs, summing to 35 min.", "r²SCAN DFPT permittivity and Born charges with their ground state (10 atoms, 81 k-points, 200-point k-mesh for the density and further k-points of its own for the field's response): 7.5 min on 4 vCPUs (Intel Xeon 6975P-C).", "phono3py and FourPhonon, phonon Boltzmann transport with three-phonon scattering and randomly sampled four-phonon processes, after a fit of force constants to given forces (10 atoms, 1,014 three-phonon q-points): 5.0 min on 16 vCPUs (AMD EPYC).", "Together these used 11 vCPU-hours."]}}